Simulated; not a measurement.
{"formula": "CuNi2Se3", "space_group": "P2_1/m", "property": "magnetic ground state among collinear orders", "method": {"name": "r²SCAN+rVV10", "program": "dft", "known_error": "On metals of V to Ni other than oxides and halides in our tests, it told rightly whether a magnet has a net moment or is an antiferromagnet in 82 of 96, made strong magnets' net moments 14% too large on average, and gave moments to 13 of 22 that have no magnetic order. Its competing phases and elements may have used any of our builds. Put on one zero, their energies agreed within 0.13 meV per atom in nine of ten, but about one magnetic run in fifty ended in another state."}, "notes": ["The moments are spins alone, and a site's is that within a sphere whose radius is about 0.4 of its atom's shortest bond.", "A label such as Ni1 counts that element's sites, in the structure's order.", "Plain r²SCAN's moments in the antiferromagnetic metals that we tested were about right where the measured ones are large, but 1 to 2 μB too high where those are about 2 μB or less. Plain r²SCAN also gives moments, small or large, to many metals that have no magnetic order.", "Without a U, r²SCAN+rVV10 can turn an insulating sulfide or selenide with moments into a metal, as r²SCAN did GaV₄S₈ in our tests, though most such metals had no gap in HSE06 either."], "caution": "Some of these results are doubtful; see the notes after them.", "structure": {"cell": {"a": 6.735, "b": 3.466, "c": 9.32, "beta": 102.09}, "sites": [["Cu", "2e", 0.1053, 0.25, 0.0836], ["Ni", "2e", 0.5616, 0.25, 0.4242], ["Ni", "2e", 0.7132, 0.25, 0.7032], ["Se", "2e", 0.0707, 0.25, 0.8188], ["Se", "2e", 0.2201, 0.25, 0.4764], ["Se", "2e", 0.4595, 0.25, 0.1765]], "relaxed_in": "r²SCAN+rVV10", "starting_structure": "a calculated one from the Open Quantum Materials Database"}, "values": {"magnetic_order": "antiferromagnetic", "kind_of_order_is_decided_in_this_method": true, "net_moment_μB_per_formula_unit": 0.0, "site_moments_μB": {"Ni1": [0.37, -0.37], "Ni2": [0.51, -0.51], "Se1": [0.04, -0.04]}, "list_of_orders": [{"order": "the ground state's order (spins opposed in half of the Ni1–Ni1 pairs at 2.49 Å, none of the Ni1–Ni2 pairs at 2.60 Å, half at 2.63 Å, 1/4 of the Ni2–Ni2 pairs at 6.72 Å and all of the Ni1–Ni2 pairs at 6.99 Å)", "energy_meV_per_magnetic_atom": -3.2}, {"order": "spins opposed in half of the Ni1–Ni1 pairs at 2.49 Å, none of the Ni1–Ni2 pairs at 2.60 Å, half at 2.63 Å, 3/4 of the Ni2–Ni2 pairs at 6.72 Å and none of the Ni1–Ni2 pairs at 6.99 Å", "energy_meV_per_magnetic_atom": -2.6}, {"order": "spins opposed in all of the Ni1–Ni1 pairs at 2.49 Å, all of the Ni1–Ni2 pairs at 2.60 Å, none at 2.63 Å, all of the Ni2–Ni2 pairs at 6.72 Å and all of the Ni1–Ni2 pairs at 6.99 Å", "energy_meV_per_magnetic_atom": -1.3}, {"order": "spins opposed in none of the Ni1–Ni1 pairs at 2.49 Å, all of the Ni1–Ni2 pairs at 2.60 Å, all at 2.63 Å, none of the Ni2–Ni2 pairs at 6.72 Å and all of the Ni1–Ni2 pairs at 6.99 Å", "energy_meV_per_magnetic_atom": 0}]}, "ground_state": {"method": "r²SCAN+rVV10", "program": "dft", "energy_above_hull_meV_per_atom": 129}, "notes_on_the_results": {"notes": ["By their coarse meshes of k-points, the list's energies can be several meV off.", "Spins are opposed in half of the Ni1–Ni1 pairs at 2.49 Å and in none of the Ni1–Ni2 pairs at 2.59 Å. The spins form (011) layers 1.1 Å apart, three up and three down. DFT often gives a metal weak moments that the real one lacks, so this one's may not be real.", "This is the lowest state found from 24 collinear starts. The list's distances and energies, per Ni, are from rougher runs with fewer k-points, on the structure relaxed from parallel spins. With the two compared states relaxed and with the full k-points, this state lies 3.5 meV per Ni below the state that parallel spins led to. Some spins of a parallel start turned over by themselves, so there is no relaxed parallel state to compare with. The list leaves out further states, from −1.2 up."]}}